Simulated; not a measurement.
{"formula": "SrPuO4", "space_group": "C2/m", "property": "band gap", "method": {"name": "HSE06, without phonons or spin–orbit coupling", "program": "dft", "known_error": "We have no test on such magnets, and in our tests on four magnetic dioxides of actinides HSE06 missed the measured gap by 0.3 eV on average."}, "notes": ["The least direct gap is taken within one spin.", "Spin–orbit coupling, which is left out, splits a partly filled f shell, and may change this gap markedly.", "Coordinates of k are in the reciprocal axes of the conventional cell.", "The remaining notes are on the crystal's structure and ground state.", "A partly filled 5f shell has several states in r²SCAN, and a calculation can end in one that is up to 0.1 eV per atom above the lowest, with another gap and another ranking of the magnetic orders. An order of the 5f electrons can distort a crystal far more here than it really does: in our tests it strained a cubic one by 3.5%.", "r²SCAN puts the filled 5f levels of plutonium too high and the empty ones too low, so the real gap may be much wider than r²SCAN's, as it was by 1.5 to 2 eV in our tests of three dioxides.", "r²SCAN can choose the wrong magnetic order, or give one to a crystal that really has none."], "caution": "The crystal's structure or ground state is in some doubt; see the notes after the results.", "values": {"band_gap_eV": 1.38, "gap_type": "indirect", "valence_top_at": "Γ", "conduction_bottom_at": "zone-boundary point k = (0.5, 0.5, 0)", "least_direct_gap_eV": 1.76, "least_direct_gap_at": "zone-boundary point k = (0, 0, 0.5)", "band_gap_with_spin_orbit_eV": null}, "structure": {"cell": {"a": 7.053, "b": 3.824, "c": 6.489, "beta": 111.03}, "sites": [["Sr", "2a", 0, 0, 0], ["Pu", "2d", 0, 0.5, 0.5], ["O", "4i", 0.1384, 0, 0.4263], ["O", "4i", 0.3852, 0, 0.1794]], "relaxed_in": "r²SCAN", "starting_structure": "a calculated one from the Materials Project"}, "ground_state": {"method": "r²SCAN", "program": "dft", "energy_above_hull_meV_per_atom": 68, "band_gap_eV": 0.33, "band_gap_with_spin_orbit_eV": 0.33, "magnetic_order": "ferromagnetic", "kind_of_order_is_decided_in_this_method": false}, "notes_on_the_results": {"notes": ["Both edges belong to the majority spin.", "HSE06 with spin–orbit coupling isn't set up here for magnets. The change that the coupling makes in r²SCAN would leave a gap of 1.39 eV, but what it does to this partly filled shell there needn't hold in HSE06.", "The remaining notes are on the crystal's structure and ground state.", "The crystal's relaxation began in space group R-3m with 6 atoms in the primitive cell, and didn't keep that symmetry.", "The crystal lies 68 meV per atom above another structure of this formula, one built by analogy with a form of BaNpO₄, in space group Pbcm.", "The ground state's moments on plutonium are the spins alone, without the orbital moments that spin–orbit coupling brings. The real moments on plutonium, and their order, may be quite different, or they may vanish.", "The magnetic order is undecided, since the lowest states are too close to rank with confidence."]}, "run_times": {"this_property": ["HSE06 single point with band energies (6 atoms, 98 k-points, bands at 6 k-points, spin-polarised): 2.8 min on 16 vCPUs (AMD EPYC).", "PBEsol+U single point, 2 runs (6 atoms, 30 k-points, spin-polarised): 5 s each on 4 vCPUs (AMD EPYC).", "PBEsol+U search for the lowest filling of the orbitals (6 atoms, 30 k-points, spin-polarised, light settings): 10 s on 4 vCPUs (AMD EPYC).", "HSE06 single point (6 atoms, 98 k-points, spin-polarised): 1.8 min on 16 vCPUs (AMD EPYC).", "Together these used 74 vCPU-minutes."]}}